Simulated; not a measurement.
{"material": "amorphous La₅₃Ta₂₇Al₁₅Hf₅ oxide", "nominal_atomic_percent": {"Al": 5.37, "Hf": 1.79, "La": 18.96, "O": 64.22, "Ta": 9.66}, "how_its_cells_were_made": "The learned potential PET-MAD-S 1.6 cooled 6 melts of about 100 atoms (starting temperature 4200 to 4300 K) at 92 to 96 K/ps, with its pressure corrected to DFT's, to 45% of their starting temperature, and then to 300 K in a few ps. VASP, in r²SCAN+rVV10 without spin, then relaxed each glass's atoms and volume at 0 K. Springs kept the hot anions from pairing. So fast a quench leaves more disorder than a real glass has, and the composition may really crystallise or unmix.", "cell": "Number 1 of 6. One cell's values scatter about the glass's.", "atoms_in_the_cell": {"Al": 5, "Hf": 2, "La": 19, "O": 65, "Ta": 10}, "structure": {"method": "A learned potential's quench, last relaxed in r²SCAN+rVV10 by our DFT code.", "cubic_cell_side_angstrom": 11.539, "positions_angstrom": {"Al": [[10.65, 10.35, 11.35], [5.84, 2.69, 1.48], [8.11, 8.06, 9.95], [4.01, 9.33, 5.8], [7.08, 1.27, 3.34]], "Hf": [[7.41, 9.97, 1.18], [5.88, 10.95, 9.98]], "La": [[5.38, 6.51, 2.12], [4.53, 10.69, 2.61], [6.34, 2.86, 9.43], [10.32, 7.6, 1.78], [10.68, 3.32, 7.52], [5.43, 0.49, 6.7], [1.59, 0.35, 6.1], [2.21, 8.13, 0.02], [0.83, 10.9, 2.41], [3.5, 4.13, 11.51], [7.33, 8.87, 4.36], [8.3, 6.15, 7.37], [3.01, 3.46, 7.51], [8.88, 3.98, 3.15], [3.57, 2.65, 3.78], [8.84, 10.91, 8.34], [11.45, 8.21, 8.31], [4.47, 6.74, 8.86], [9.32, 1.71, 0.04]], "O": [[7.78, 0.83, 9.93], [4.3, 4.49, 9.38], [2.59, 9.15, 4.81], [3.32, 5.73, 6.96], [9.18, 7.45, 11.18], [5.32, 1.48, 2.7], [10.82, 3.09, 1.91], [2.0, 0.66, 8.56], [3.96, 6.56, 11.47], [0.06, 9.2, 0.7], [8.63, 10.5, 5.7], [1.02, 2.58, 6.59], [3.59, 10.51, 7.06], [4.98, 0.89, 9.06], [7.67, 5.66, 1.34], [6.04, 6.91, 4.4], [8.85, 1.54, 3.9], [5.29, 2.6, 11.41], [8.84, 8.26, 8.36], [8.53, 8.76, 2.43], [0.21, 8.79, 3.41], [9.25, 7.13, 5.12], [3.5, 6.65, 3.94], [9.94, 1.09, 6.81], [7.54, 4.69, 4.75], [7.96, 3.71, 7.33], [1.27, 6.67, 1.97], [6.67, 10.53, 8.1], [7.3, 9.4, 10.64], [7.25, 6.43, 9.82], [10.82, 6.13, 7.1], [5.4, 2.83, 7.3], [5.25, 10.18, 4.89], [10.56, 10.07, 9.66], [9.78, 5.16, 9.42], [5.8, 11.06, 0.51], [0.97, 4.38, 8.92], [6.07, 5.62, 6.9], [2.65, 9.1, 2.14], [2.33, 8.25, 9.01], [10.71, 5.57, 3.13], [3.49, 1.61, 5.86], [7.17, 11.08, 2.96], [1.07, 9.97, 7.57], [11.29, 11.46, 4.49], [4.36, 9.62, 9.64], [10.28, 4.23, 5.3], [10.29, 5.25, 0.43], [4.75, 4.3, 5.12], [1.13, 4.56, 0.14], [6.59, 2.0, 4.99], [2.58, 0.47, 3.28], [9.17, 10.89, 0.61], [4.93, 4.12, 2.02], [8.11, 3.69, 10.9], [5.93, 8.76, 2.1], [4.65, 7.91, 6.58], [2.21, 2.12, 11.04], [7.53, 2.38, 1.9], [11.52, 0.34, 0.24], [0.99, 6.68, 4.9], [1.92, 10.62, 10.53], [11.04, 1.94, 9.72], [1.89, 3.91, 2.75], [0.44, 6.96, 10.27]], "Ta": [[2.67, 10.15, 8.79], [0.43, 4.58, 1.94], [1.1, 0.98, 10.24], [1.84, 7.85, 3.57], [9.63, 0.39, 5.13], [11.51, 5.2, 10.24], [6.54, 3.71, 5.99], [10.77, 6.04, 5.19], [4.57, 6.23, 5.52], [8.47, 5.52, 11.19]]}}, "density": {"method": "The volume that VASP's r²SCAN+rVV10 gave after the learned potential's quench.", "known_error": "It was 4% from the measured density (root mean square) in 45 oxide glasses and dense films.", "g_per_cm3": 6.46}, "thermal_conductivity": {"method": "Calculated by the harmonic theory of Allen and Feldman, in r²SCAN+rVV10 without spin, by our plane-wave PAW DFT code. That relaxed the cell's atoms again at its volume, to 0.003 eV/Å, and found its force constants by perturbation theory, at 500 eV and Γ. They were interpolated to 4×4×4 wavevectors, with the long-ranged forces of the Born charges. A mode's diffusivity sums its couplings to the others by the heat flux, and we gave that sum's delta function a Gaussian's standard deviation of 0.97 meV, which is four spacings of the lower half of the modes. The modes have Bose–Einstein statistics, and the structure is frozen at every temperature. Anharmonicity, the long free paths of sound waves, any electrons' heat and a film's interfaces are left out.", "known_error": "It usually reads low, and it failed its check on films. For about 55 bulk oxide glasses at room temperature, it gave a median 0.8 of the measured value, and 0.65 to 1.1 for eight in ten. About a quarter of those were measured as diffusivities, which we multiplied by our own heat capacities. For 19 oxide and nitride films the median was 0.8 too, but that range was 0.5 to 1.6, and it predicted the changes between one laboratory's films no better than assuming none. In–Zn and In–Ga–Zn oxides read 0.45 to 0.75, and no oxide of Hf or Zr could be checked. Other temperatures are nearly unchecked, and the cold values can be much lower still, as Si₃N₄'s was at 100 K.", "at_300_k_w_per_m_k": 0.664, "along_x_y_and_z_at_300_k_w_per_m_k": [0.699, 0.648, 0.644], "by_temperature_w_per_m_k": {"100 K": 0.358, "150 K": 0.477, "200 K": 0.562, "250 K": 0.622, "300 K": 0.664, "400 K": 0.715, "500 K": 0.744, "600 K": 0.761}}, "dielectric_response": {"method": "Perturbation theory in r²SCAN+rVV10 by our DFT code, on a shifted 2×2×2 mesh, with the ions' part from the harmonic modes at Γ. One soft mode can dominate that part in a cell.", "known_error": "These weren't themselves checked against measurements. In 356 oxide cells both constants were a median 2% above those of a method in VASP, whose static constant erred by about 25% against measured oxides. That one was 1.6 to 1.8 times too high for five of nine films with much La or Zr, and only 0.4 to 0.6 of the four highest measured constants, those of Nb₂O₅, SrTa₂O₆, LaLuO₃ and a bismuth borate.", "electronic_dielectric_constant": 3.91, "static_dielectric_constant": 20.0, "mean_born_charges_e": {"Al": 2.79, "Hf": 4.9, "La": 4.16, "O": -2.4, "Ta": 5.31}}, "run_times": ["r²SCAN+rVV10 relaxation, perturbation theory with a field and Allen–Feldman sums in our DFT code (101 atoms): 686 s on 16 vCPUs (AMD EPYC)."]}